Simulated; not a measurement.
{"formula": "C18H4CuF10N2O4", "space_group": "P-1", "property": "band gap", "method": {"name": "HSE06, without phonons or spin–orbit coupling", "program": "dft", "known_error": "In our tests on nine magnetic oxides of copper, HSE06's gap was always wider than the measured one, by 1.4 eV on average."}, "notes": ["Excitations within a partly filled d shell can absorb light far below this gap.", "Coordinates of k are in the reciprocal axes of the conventional cell.", "The remaining notes are on the crystal's structure and ground state.", "r²SCAN+rVV10 can choose the wrong magnetic order, or give one to a crystal that really has none."], "structure": {"cell": {"a": 4.65, "b": 12.646, "c": 14.962, "alpha": 91.53, "beta": 93.1, "gamma": 89.68}, "sites": [["Cu", "2i", 0.2388, 0.2509, 0.019], ["C", "2i", 0.1086, 0.5798, 0.0515], ["C", "2i", 0.2046, 0.4772, 0.0634], ["C", "2i", 0.2009, 0.7509, 0.8548], ["C", "2i", 0.2346, 0.2406, 0.8329], ["C", "2i", 0.2191, 0.8699, 0.7205], ["C", "2i", 0.2937, 0.0223, 0.0567], ["C", "2i", 0.3063, 0.7783, 0.7651], ["C", "2i", 0.3324, 0.3681, 0.7114], ["C", "2i", 0.3308, 0.7799, 0.3739], ["C", "2i", 0.3702, 0.2574, 0.355], ["C", "2i", 0.3333, 0.8985, 0.6408], ["C", "2i", 0.3609, 0.2676, 0.7457], ["C", "2i", 0.3632, 0.6787, 0.4072], ["C", "2i", 0.4018, 0.9206, 0.0468], ["C", "2i", 0.456, 0.1645, 0.3959], ["C", "2i", 0.4651, 0.3958, 0.6347], ["C", "2i", 0.4732, 0.8062, 0.2987], ["C", "2i", 0.488, 0.2848, 0.2759], ["O", "2i", 0.0186, 0.1856, 0.8344], ["O", "2i", 0.0502, 0.2155, 0.1283], ["O", "2i", 0.3613, 0.6996, 0.9071], ["O", "2i", 0.3802, 0.28, 0.9009], ["N", "2i", 0.0937, 0.3982, 0.0119], ["N", "2i", 0.3907, 0.1015, 0.0095], ["H", "2i", 0.1302, 0.0403, 0.1036], ["H", "2i", 0.2003, 0.6447, 0.0918], ["H", "2i", 0.3171, 0.8572, 0.0844], ["H", "2i", 0.3715, 0.4575, 0.1133], ["F", "2i", 0.0275, 0.9366, 0.7543], ["F", "2i", 0.172, 0.4409, 0.753], ["F", "2i", 0.1651, 0.85, 0.4148], ["F", "2i", 0.1746, 0.3193, 0.392], ["F", "2i", 0.2311, 0.6536, 0.4803], ["F", "2i", 0.2456, 0.9859, 0.6005], ["F", "2i", 0.3352, 0.1363, 0.4698], ["F", "2i", 0.4297, 0.4915, 0.6011], ["F", "2i", 0.397, 0.3757, 0.2411], ["F", "2i", 0.4429, 0.9035, 0.2672]], "relaxed_in": "r²SCAN+rVV10", "starting_structure": "a measured one from the Crystallography Open Database"}, "values": {"band_gap_eV": 3.36, "gap_type": "direct", "valence_top_at": "zone-boundary point k = (0.5, 0, −0.5)", "conduction_bottom_at": "zone-boundary point k = (0.5, 0, −0.5)", "least_direct_gap_eV": 3.36, "sizes_of_the_largest_moments_within_atomic_spheres_μB": {"Cu": 0.73}}, "ground_state": {"method": "r²SCAN+rVV10", "program": "dft", "energy_above_hull_meV_per_atom": 325, "band_gap_eV": 1.77, "magnetic_order": "antiferromagnetic"}, "notes_on_the_results": {"notes": ["The conduction bands are as low at the zone-boundary point k = (0.5, 0.5, −0.5), to within 0.01 eV.", "The remaining notes are on the crystal's structure and ground state.", "Its volume ends 9% smaller than in the measured structure from which it began. The calculation leaves out thermal and zero-point expansion."]}, "run_times": {"this_property": ["HSE06 single point with band energies (78 atoms, 10 k-points, bands at 6 k-points, spin-polarised): 2.2 min on 32 vCPUs (AMD EPYC)."]}}